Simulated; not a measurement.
{"formula": "ZrCo4Pd", "space_group": "F-43m", "property": "magnetocrystalline anisotropy and orbital moments", "method": {"name": "r²SCAN with spin–orbit coupling, by second variation with a local stand-in for r²SCAN's exchange–correlation kernel in the spins' response", "program": "dft", "known_error": "We haven't tested its orbital moments against measurements."}, "notes": ["Orbital moments are means over a site's atoms, within atomic spheres, in second variation, and positive where parallel to the atom's spin.", "The finest k-mesh has 512 points, with 55 empty bands and a smearing of 0.1 eV.", "The remaining notes are on the crystal's structure and ground state.", "r²SCAN puts the magnetic metals Cr, Fe and Co too low in energy beside many of their compounds, so one that has been made can seem unstable, most of all where that element is among its competing phases.", "r²SCAN can give a metal moments that are too large, or that the real one lacks, and can choose the wrong order."], "structure": {"cell": {"a": 6.803}, "sites": [["Zr", "4a", 0, 0, 0], ["Co", "16e", 0.6252, 0.6252, 0.6252], ["Pd", "4c", 0.25, 0.25, 0.25]], "relaxed_in": "r²SCAN", "starting_structure": "a calculated one from the Alexandria database"}, "values": {"anisotropy_constant_MJ_per_m3": null, "spin_magnetisation_T": 0.94, "orbital_moments_μB": {"spins along a": {"Zr": -0.013, "Co": 0.082, "Pd": 0.018}}}, "ground_state": {"method": "r²SCAN", "program": "dft", "energy_above_hull_meV_per_atom": 64, "magnetic_order": "ferromagnetic"}, "notes_on_the_results": {"notes": ["Spin–orbit coupling is added to the collinear state by second variation. In r²SCAN the spin moments within atomic spheres are Zr −0.41, Co 1.85, Pd 0.11 μB.", "The crystal and its order are cubic, so to second order in the coupling no direction is favoured. The fourth-order constant that is left isn't calculated. In a metal it is usually some hundredths of a MJ/m³, but can be much more where an atom has a large orbital moment."]}, "run_times": {"this_property": ["r²SCAN single point with force-theorem magnetic anisotropy (6 atoms, 8×8×8 k-mesh, spin-polarised): 36 s on 4 vCPUs (AMD EPYC)."]}}